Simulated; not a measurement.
{"formula": "MgSeO4", "space_group": "Cmcm", "property": "point defect", "of": {"defect": "C on O's site", "site": ["O", "8g", 0.2472, 0.4717, 0.25]}, "method": {"name": "DD-RSH-CAM supercell at one k-point, with the atoms held where r²SCAN left them after a search in PBEsol, and corrected for its size", "program": "VASP 6.6.1, with our DFT code for the band gap and the permittivities, and pydefect 0.10.1 for the correction", "known_error": "Four deep acceptors' levels were 0.4 to 1.2 eV deeper than measured."}, "notes": ["Only the nearest neighbours are listed, so longer bonds may be left out.", "The remaining notes are on the crystal's structure and ground state.", "The gap in r²SCAN is typically 20 to 30% too narrow, by our tests."], "caution": "Some of these results are doubtful; see the notes after them.", "structure": {"cell": {"a": 5.441, "b": 8.197, "c": 6.504}, "sites": [["Mg", "4a", 0, 0, 0], ["Se", "4c", 0, 0.3517, 0.25], ["O", "8f", 0, 0.2444, 0.0406], ["O", "8g", 0.2472, 0.4717, 0.25]], "relaxed_in": "r²SCAN", "starting_structure": "a calculated one from the Materials Project"}, "values": {"host_band_gap_eV": 8.07, "stable_charges": [2, 1, 0, -2], "further_charges_may_be_stable": true, "transition_levels": [{"charges": "+2/+1", "above_valence_band_eV": 3.46, "below_conduction_band_eV": 4.61}, {"charges": "+1/0", "above_valence_band_eV": 6.5, "below_conduction_band_eV": 1.56}, {"charges": "0/-2", "above_valence_band_eV": 7.77, "below_conduction_band_eV": 0.29}]}, "ground_state": {"method": "r²SCAN", "program": "our DFT code", "energy_above_hull_meV_per_atom": 0, "magnetic_order": "none"}, "notes_on_the_results": {"notes": ["Charges from +2 to −2 were calculated, in a supercell of 96 atoms whose images lie 10.9 Å apart. There, at one mean-value k-point, away from Γ, VASP relaxed 19 defect structures with PBEsol, and then, with r²SCAN, the best at each charge that the defect held. A relaxation stops, often at its first step in the second functional, once it is predicted to gain under 4 meV more in the first or 8 meV in the second, and that gain is counted. One that runs out of steps may have up to 50 meV left. The size correction (after Kumagai and Oba) uses a static permittivity of 5.5 to 9.4 by axis. Of two sites it is on the one that is lowest at a charge of −2, by 0.22 eV in PBEsol. Its other charges were started only there, and on another site its levels may differ.", "VASP then ran DD-RSH-CAM on five of the defect's structures and on the perfect cell, with the atoms held. Those are the states that were stable in r²SCAN or might become so, and the hybrid hasn't tested any other charge. The valence-band top is the perfect cell's highest level, moved by r²SCAN's step from its k-point to the true top, and the gap of 8.1 eV is DD-RSH-CAM's by our DFT code. DD-RSH-CAM's share of exact exchange falls from 100% at short range to 36% at long range, which is the inverse of the crystal's electronic permittivity, and is half way between at 0.3 Å.", "As the Fermi level rises through the gap, the defect's charge goes from +2 to +1, then 0, then −2. (+2/+1) lies 3.46 eV above the valence-band top and 4.61 eV below the conduction-band bottom. (+1/0) lies 6.50 eV above the valence-band top and 1.56 eV below the conduction-band bottom. (0/−2) lies 7.77 eV above the valence-band top and 0.29 eV below the conduction-band bottom. It takes more than one electron at once, but there the charge −1 lies 0.06 eV higher, so near that a negative U isn't shown.", "Counting from the valence-band top, the study from r²SCAN's energies, in HSE06's gap of 5.3 eV, has (+2/+1) at 1.98 eV; (+1/0) at 4.96 eV. That puts (+2/+1) 3.36 eV and (+1/0) 0.38 eV below HSE06's conduction-band bottom.", "At a charge of −2, it has 1 Se at 1.68 Å and 2 Mg at 2.07 Å, where O had 1 Se at 1.67 Å and 2 Mg at 2.14 Å, and lies 0.3 Å off the site. At a charge of 0, it has 1 O at 1.20 Å and 1 Mg at 2.27 Å, where O had 1 Se at 1.67 Å and 2 Mg at 2.14 Å (of which 1 Mg is now 3.75 Å away and 1 Se is now 2.12 Å away), and lies 1.5 Å off the site, and one Se atom has moved 1.0 Å off its site. At a charge of +1, with one unpaired electron and 78% of the atoms' spin on one Se and one O, it has 2 O at 1.16 to 1.19 Å, where O had 1 Se at 1.67 Å and 2 Mg at 2.14 Å (of which 2 Mg are now 2.98 to 4.07 Å away and 1 Se is now 2.84 Å away), and lies 1.9 Å off the site, and one O atom has moved 1.7 Å towards the defect's site. At a charge of +2, it has 2 O at 1.15 to 1.19 Å, where O had 1 Se at 1.67 Å and 2 Mg at 2.14 Å (of which 2 Mg are now 2.99 to 4.09 Å away and 1 Se is now 2.85 Å away), and lies 1.9 Å off the site, and one O atom has moved 2.0 Å towards the defect's site.", "At a charge of +1, DD-RSH-CAM leaves a force of 2.4 eV/Å, net of any in the perfect cell, on an atom, so that state might gain up to some tenths of an eV by relaxing.", "That near the conduction-band bottom, and at so high a charge, (0/−2) may not lie in the gap at all, given the error of the correction for the cell's size.", "In the study in r²SCAN, the last electron at a charge of −2 is bound hardly more deeply, if at all, than one that traps itself in the perfect crystal, which gains 0.80 eV with its self-interaction avoided. So it may belong or pass to the host, and that charge may not be stable. In our tests on nine oxides of Zn, Cd or main-group metals, DD-RSH-CAM's gap was always wider than the measured one, by 0.7 eV on average. So this gap may be too wide, and levels may lie nearer one edge or both than is given."]}, "run_times": {"this_property": ["Our DFT code, r²SCAN DFPT permittivity and Born charges with their ground state (12 atoms, 60 k-points, further k-points of its own for the field's response): 11 s on 16 vCPUs (AMD EPYC).", "Our DFT code, RPA@r²SCAN dielectric matrix at one q-point with its ground state (12 atoms, 4 k-points, 1,302 empty bands, 150 eV screening cutoff): 24 s on 16 vCPUs (AMD EPYC).", "Our DFT code, DD-RSH-CAM single point (12 atoms, 45 k-points): 23 s on 16 vCPUs (AMD EPYC).", "Our DFT code, DD-RSH-CAM's screened stand-in single point with band energies (12 atoms, 45 k-points, bands at 2 k-points): 32 s on 16 vCPUs (AMD EPYC).", "Our DFT code, r²SCAN single point (12 atoms, 60 k-points): 7 s on 4 vCPUs (AMD EPYC).", "Our DFT code, HSE06 single point with band energies (12 atoms, 45 k-points, bands at 2 k-points): 25 s on 16 vCPUs (AMD EPYC).", "Our DFT code, r²SCAN single point with band energies (12 atoms, 180 k-points, bands at 4 k-points): 11 s on 4 vCPUs (AMD EPYC).", "Our DFT code, r²SCAN DFPT Γ-point phonons, permittivity and Born charges with their ground state (12 atoms, 60 k-points, further k-points of its own for the field's response): 22 s on 16 vCPUs (AMD EPYC).", "pydefect, finite-size charge corrections, 22 runs: 2 to 3 s each on 4 vCPUs (AMD EPYC), summing to 57 s.", "Its runs, timed or not, include those on the perfect crystal, and the semilocal search for the defect's structures."]}}